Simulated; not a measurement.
{"formula": "PdTiF6", "space_group": "R-3", "property": "band gap", "method": {"name": "HSE06, without phonons or spin–orbit coupling", "program": "dft", "known_error": "In our one test on a magnet of a 4d or 5d metal HSE06's gap was about 2 eV wider than the measured one, and in 44 magnetic insulators of 3d metals it missed by 0.7 eV on average."}, "notes": ["Whether the gap is direct is judged in the zone of the magnetic cell, which is twice as large as the crystal's primitive cell and folds its bands.", "Excitations within a partly filled d shell can absorb light far below this gap.", "The remaining notes are on the crystal's structure and ground state.", "r²SCAN can choose the wrong magnetic order, or give one to a crystal that really has none."], "values": {"band_gap_eV": 4.09, "gap_type": "indirect", "least_direct_gap_eV": 4.15}, "structure": {"cell": {"a": 5.152, "c": 14.113}, "sites": [["Pd", "3a", 0, 0, 0], ["Ti", "3b", 0, 0, 0.5], ["F", "18f", 0.0276, 0.3801, 0.2435]], "relaxed_in": "r²SCAN", "starting_structure": "a calculated one, made by putting other elements into a structure from the Materials Project or the Crystallography Open Database and relaxing it with the learned potential PET-OMat"}, "ground_state": {"method": "r²SCAN", "program": "dft", "energy_above_hull_meV_per_atom": 0, "band_gap_eV": 2.32, "magnetic_order": "antiferromagnetic"}, "run_times": {"this_property": ["HSE06 single point with band energies (16 atoms, 32 k-points, bands at 1 k-point, spin-polarised): 47 s on 16 vCPUs (AMD EPYC)."]}}